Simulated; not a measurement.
{"formula": "Ba5Nb2O10", "space_group": "Cmc2_1", "property": "elastic stiffness", "method": {"name": "r²SCAN, from the stresses under small strains with the atoms relaxed, at 0 K", "program": "dft", "known_error": "In our tests of r²SCAN on semiconductors and insulators without moments, the bulk modulus was typically 6% from the measured one (167 crystals), and the shear modulus 4%, mostly too high (57)."}, "notes": ["The remaining notes are on the crystal's structure and ground state.", "In a wide-gap oxide of Ti, V, Nb, Ta, Mo or W, the gap in r²SCAN is typically 0 to 15% below the measured edge of absorption, by our tests."], "caution": "Some of these results are doubtful; see the notes after them.", "values": {"bulk_modulus_GPa": null, "shear_modulus_GPa": null, "young_modulus_GPa": null, "poisson_ratio": null, "elastically_stable": null, "elastic_constants_GPa": null, "density_g_per_cm3": 5.88}, "structure": {"cell": {"a": 6.045, "b": 10.602, "c": 18.196}, "sites": [["Ba", "4a", 0, -0.0048, 0], ["Ba", "4a", 0, 0.0039, 0.2698], ["Ba", "4a", 0, 0.3111, 0.6572], ["Ba", "4a", 0, 0.3244, 0.8837], ["Ba", "4a", 0, 0.3476, 0.1123], ["Nb", "4a", 0, 0.3408, 0.4664], ["Nb", "4a", 0, 0.3357, 0.3053], ["O", "4a", 0, 0.071, 0.6358], ["O", "4a", 0, 0.1931, 0.397], ["O", "4a", 0, 0.477, 0.2432], ["O", "4a", 0, 0.5127, 0.503], ["O", "8b", 0.2218, 0.4071, 0.3807], ["O", "8b", 0.2289, 0.2373, 0.2602], ["O", "8b", 0.2398, 0.2848, 0.5247]], "relaxed_in": "r²SCAN", "starting_structure": "a calculated one from the Materials Project"}, "ground_state": {"method": "r²SCAN", "program": "dft", "energy_above_hull_meV_per_atom": 17, "magnetic_order": "none"}, "notes_on_the_results": {"notes": ["A strain of about 1% moves atoms by up to 0.37 Å, too far for the stresses to be taken as linear in it, so there are no reliable elastic constants. The crystal is very soft along that motion, or unstable. Atoms of the site O6, counting that element's sites in the structure's order, move furthest, one of them roughly along [22−1], under the strain ε₂ = +1%, ε₅ = −1.5% (x along a and y in the plane of a and b).", "A linear fit to the stresses all the same gives, in GPa, C₁₁ = 111, C₁₂ = 43.4, C₁₃ = 51.6, C₂₂ = 102, C₂₃ = 48.0, C₃₃ = 196, C₄₄ = 33.6, C₅₅ = 34.5, C₆₆ = 34.1 (atoms relaxed under strains of about 1%, x along a and y in the plane of a and b). Hill's mean of those gives a bulk modulus of 74.1 GPa and a shear modulus of 37.1 GPa. These numbers may be far off, and don't count as results."]}, "run_times": {"this_property": ["r²SCAN relaxation in a fixed cell for the elastic constants, 4 runs (34 atoms, 30 k-points): from 5 s (8 steps) to 7 s (9 steps) on one H100 GPU, summing to 27 s.", "r²SCAN relaxation in a fixed cell for the elastic constants, 2 runs (34 atoms, 30 k-points): 54 s (7 steps) and 80 s (8 steps) on 16 vCPUs (AMD EPYC).", "Together these used 36 vCPU-minutes and 27 s of an H100."]}}